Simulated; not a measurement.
{"formula": "Sr2CaPd3Bi4", "space_group": "P-4m2", "property": "plasma frequency and Fermi velocity", "method": {"name": "r²SCAN+rVV10", "program": "The DFT code and BoltzTraP2 26.3.1", "known_error": "In our tests on 28 metals, its plasma frequencies missed the measured ones by 13% in the median and were mostly too high, most of all in the magnets Fe and FeSn, at 1.7 and 2.6 times the measured."}, "notes": ["BoltzTraP2 interpolated the bands from 8932 irreducible k-points. The sums over the Fermi surface are at 300 K, without spin–orbit coupling. The plasma frequency is Drude's, unscreened. All electrons are taken to have one mean free path λ, which isn't calculated. Correlations that make electrons heavier are left out."], "structure": {"cell": {"a": 4.677, "c": 12.395}, "sites": [["Sr", "2g", 0, 0.5, 0.2638], ["Ca", "1a", 0, 0, 0], ["Pd", "1b", 0.5, 0.5, 0], ["Pd", "2g", 0, 0.5, 0.6256], ["Bi", "1c", 0.5, 0.5, 0.5], ["Bi", "1d", 0, 0, 0.5], ["Bi", "2g", 0, 0.5, 0.845]], "relaxed_in": "r²SCAN+rVV10", "starting_structure": "a calculated one from the Alexandria database"}, "values": {"plasma_frequency_eV": 2.76, "rms_fermi_velocity_1e5_m_per_s": 3.91, "resistivity_times_mean_free_path_1e-16_ohm_m2": 27.7, "lowest_plasma_frequency_eV": 1.65, "highest_plasma_frequency_eV": 3.18, "resistivity_times_mean_free_path_along_best_axis_1e-16_ohm_m2": 21.3, "resistivity_times_mean_free_path_along_worst_axis_1e-16_ohm_m2": 70.9}, "ground_state": {"method": "r²SCAN+rVV10", "program": "dft", "energy_above_hull_meV_per_atom": 76, "magnetic_order": "none"}, "notes_on_the_results": {"notes": ["The plasma frequency is 3.18 eV in the ab plane and 1.65 along c, with a root mean square of 2.76. On their own k-mesh, these sums have 0.52 states per eV and atom at the Fermi level.", "The resistivity times λ is 21.3 × 10⁻¹⁶ Ω m² in the ab plane and 70.9 along c, with a harmonic mean of 27.7."]}, "run_times": {"this_property": ["r²SCAN+rVV10 single point with band energies, 20 runs (10 atoms, 196 k-points): from 12 s (bands at 40 k-points) to 95 s (bands at 1,488 k-points) on 16 vCPUs (AMD EPYC), summing to 17 min.", "BoltzTraP2, band interpolation and Boltzmann transport, 5 runs (10 atoms, 6 bands): from 3 s (40 irreducible k-points) to 11 s (1,245 irreducible k-points) on 4 vCPUs (Intel Xeon), summing to 25 s.", "BoltzTraP2, band interpolation and Boltzmann transport, 2 runs (10 atoms, 6 bands): 64 s (3,318 irreducible k-points) and 7.1 min (8,932 irreducible k-points) on 32 vCPUs (AMD EPYC).", "Together these used 9.0 vCPU-hours."]}}